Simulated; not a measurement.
{"step": "CH2CHCHCH2* → CH2CHCHCH* + H*", "face": "Rh(100)", "about": "Part of a network of reactions for the thermal atomic layer deposition of Rh on itself. The slab was cut from the crystal at rev-vdW-DF2's lattice (a = 3.811 Å), and is 7.6 Å thick, with its lowest 60% of atoms held. In rev-vdW-DF2 its surface energy is 14% above that of the lowest face that was tried, (111). In rev-vdW-DF2's tests of this slab with Cl, CO and an adatom, a finer k-mesh than the energies' moved an energy of adsorption by up to 0.01 eV (0.6%), a wider cell (where the site was the same) by 0.007 eV (0.4%), and more held layers by 0.02 eV (1.1%), where the percentages are of those energies' mean size.", "method": "Plane-wave PAW DFT in our DFT code. rev-vdW-DF2 made the structures and vibrations, from starts that learned potentials proposed, and r²SCAN+rVV10, optB88-vdW and RPBE are single points on those structures. optB88-vdW is close kin to rev-vdW-DF2, so their agreement shows little, and RPBE has no dispersion, so it binds large fragments too weakly. A star marks what is adsorbed. Each fragment is alone in its cell on a clean face, where a film that grows is crowded and rough. Energies are electronic, with no zero-point energy unless they say so. The slab is Rh80, with its lowest 48 atoms held, in a cell of 1.16 nm² by 22.5 Å, with a dipole correction. Its k-mesh is 2×2 shifted for structures and 3×3 for energies, which are extrapolated from a Gaussian smearing of 0.2 eV. Each energy had a search for lower electronic states. rev-vdW-DF2's also tested for a magnet, and the other methods have spin only where it found one. Wavenumbers are with the slab held still, so by the reduced mass the stretch of a bond to one of its atoms is too low, by up to about half where that atom is much the lighter. Reactants and products are each at their lowest found, and apart, from runs that aren't among those timed here. Free molecules and solids were relaxed in rev-vdW-DF2 too, in cells and meshes of their own, and each method has one cutoff for them and the slab. Atoms count as bonded within 1.22 times the sum of their covalent radii plus 0.1 Å, and hollows of different stacking aren't told apart.", "search": "The learned potential PET-MAD began 18 scans and 40 guesses with the bonds half made, and refined the lowest, which it also tried at 24 other places. Another learned potential climbed from 32 copies of the lowest tops. DFT tried 4 of the lowest paths, and a lower one may exist. Moves between sites and conformers are taken to be faster than the step. One calculator jumped between all these structures, which is the likely cause of any warning on its trajectory's energy.", "known_errors": ["Against 15 barriers of small molecules on Ru, Rh, Ir and NiAl, derived from measurements (three are those of functionals that match molecular beams, one of them RPBE), the mean absolute error was 0.41 eV (46% of the mean size) in rev-vdW-DF2, 0.50 (55%) in r²SCAN+rVV10, 0.35 (39%) in optB88-vdW and 0.16 (18%) in RPBE. On average rev-vdW-DF2 put the 7 from the gas 0.56 eV (77%) too low, the 5 splittings on the surface 0.29 eV (31%) too low and the 3 recombinations 0.28 eV (22%) too high. In rev-vdW-DF2, 29 differences between them of over 0.2 eV (0.87 on average) were 58% off, and 86% had the right sign. So rev-vdW-DF2 missed our pass mark (0.2 eV and 25%, with differences under 50% off and 85% right in sign). RPBE met it. Trends between faces are barely tested. No measured case had a halogen, a precursor or a large ligand, or was on Mo or a silicide.", "A random 162 steps were searched again on PET-MAD alone, about three times as hard and from another seed. In rev-vdW-DF2 its top was over 0.1 eV lower (about 14% of a typical barrier) in 24, and that much higher in 11. Only 10 of the lower ones were converged saddles that lead to the products, and those were at most 0.5 eV lower.", "As a test of the program alone, VASP made r²SCAN+rVV10 single points on the same structures for 1099 steps of smaller fragments without spin. Its barriers differed from our DFT code's by a mean 0.004 eV (0.6% of their mean size), and by at most 0.03."], "outcome": "The top is a saddle that was converged on DFT's forces, with a negative curvature along its mode. DFT relaxations from its two sides gave the structures before and after it. Those could stop at 0.05 eV/Å, so either may be a shelf and no true minimum.", "top_above_the_reactants_eV": {"rev-vdW-DF2": 0.51, "r²SCAN+rVV10": 0.48, "optB88-vdW": 0.6, "RPBE": 0.65, "range": "0.17 eV, 30% of their mean size (0.12 eV without RPBE)"}, "top_above_the_free_molecule_eV": {"rev-vdW-DF2": -2.21, "r²SCAN+rVV10": -2.64, "optB88-vdW": -2.03, "RPBE": -0.73, "range": "1.91 eV, 100% of their mean size (0.61 eV without RPBE)", "signs": "agree"}, "reaction_energy_eV": {"rev-vdW-DF2": 0.01, "r²SCAN+rVV10": -0.07, "optB88-vdW": 0.09, "RPBE": 0.16, "range": "0.23 eV, of values near zero (0.16 eV without RPBE)", "signs": "differ"}, "rates": {"about": "By transition-state theory, at kT/h over the highest in free energy of the top and the two sides, with no tunnelling, diffusion or count of equivalent paths. Where two fragments meet, a constant is per site, and is to be multiplied by both coverages. The adsorbate's atoms vibrate harmonically on a rigid slab, with imaginary modes and those under 50 cm⁻¹ raised to that, which understates the entropy of what is loosely bound.", "°C": [200, 300, 400], "forward": {"rev-vdW-DF2_zero_point_change_to_the_top_eV": -0.15, "rev-vdW-DF2_prefactor_over_the_top_at_300_°C_per_s": "2.6e+12", "log10_rate_constant_per_s": {"rev-vdW-DF2": [8.5, 9.3, 9.8], "r²SCAN+rVV10": [8.9, 9.5, 10.0], "optB88-vdW": [7.5, 8.4, 9.1], "RPBE": [7.1, 8.0, 8.7], "range": [1.8, 1.5, 1.3], "range_without_RPBE": [1.4, 1.1, 0.9]}}, "backward": {"rev-vdW-DF2_zero_point_change_to_the_top_eV": 0.01, "rev-vdW-DF2_prefactor_over_the_top_at_300_°C_per_s": "6.3e+12", "log10_rate_constant_per_s": {"rev-vdW-DF2": [7.3, 8.3, 9.0], "r²SCAN+rVV10": [6.8, 7.9, 8.6], "optB88-vdW": [7.2, 8.2, 8.9], "RPBE": [7.4, 8.4, 9.0], "range": [0.6, 0.5, 0.4], "range_without_RPBE": [0.5, 0.4, 0.4]}}, "from_the_gas": {"about": "Of an ideal gas that is trapped at every collision, and then either leaves or takes this step, on 15 sites a nm².", "collisions_per_site_and_s_at_10_Pa": [11000.0, 10000.0, 9200.0], "log10_chance_per_collision": {"rev-vdW-DF2": [0.0, 0.0, 0.0], "r²SCAN+rVV10": [0.0, 0.0, 0.0], "optB88-vdW": [0.0, 0.0, 0.0], "RPBE": [0.0, 0.0, 0.0], "range": [0.0, 0.0, 0.0], "range_without_RPBE": [0.0, 0.0, 0.0]}}}, "in_rev-vdW-DF2": {"apart": {"CH2CHCHCH2*": "C to 1 Rh (×4)", "CH2CHCHCH*": "C to 2 Rh; C to 1 Rh (×3)", "H*": "H to 2 Rh"}, "along_the_path": {"before": {"eV_against_the_top_on_the_structures_mesh": -0.49, "parting_C8–H10_Å": 1.1, "bonded": "C to 1 Rh (×4)"}, "top": {"eV_against_the_top_on_the_structures_mesh": 0.0, "parting_C8–H10_Å": 1.62, "bonded": "C to 1 Rh (×3); C to 2 Rh; H to 1 Rh"}, "after": {"eV_against_the_top_on_the_structures_mesh": -0.53, "parting_C8–H10_Å": 2.77, "bonded": "C to 1 Rh (×3); C to 2 Rh; H to 2 Rh"}}, "at_the_top": {"bonds_to_the_slab_Å": {"C1–Rh(s)": [2.1], "C4–Rh(s)": [2.16], "C6–Rh(s)": [2.28], "C8–Rh(s)": [2.07, 2.1], "H10–Rh(s)": [1.61]}, "own_bonds_Å": {"C1–C4": 1.46, "C4–C6": 1.46, "C6–C8": 1.43}, "bader_charge_e": -0.25, "bader_charges_e": {"C1": -0.11, "C4": -0.08, "C6": -0.07, "C8": -0.21}, "work_function_eV": {"clean": 5.37, "with_it": 4.76}, "d_band_centre_of_the_bonded_atoms_when_clean_eV": -1.69, "largest_move_of_a_slab_atom_Å": 0.19, "wavenumbers_cm-1": "791i 94 126 242 330 359 410 449 478 534 621 683 770 819 859 901 956 1034 1064 1142 1209 1331 1363 1395 1880 2953 2966 3002 3020 3026", "structure_Å": "C1 0.00 0.00 2.06; H2 -0.66 -0.76 2.51; H3 1.04 -0.10 2.39; C4 -0.49 1.38 2.05; H5 0.14 2.13 2.55; C6 -1.92 1.67 2.10; H7 -2.20 2.51 2.75; C8 -2.99 0.82 1.68; H9 -3.93 0.90 2.25; H10 -2.79 -0.79 1.77; Rh(s) -0.12 -0.53 0.03; Rh(s) -0.16 2.14 0.06; Rh(s) -2.87 2.21 0.11; Rh(s) -2.87 -0.59 0.18"}}, "notes": ["No barrier was sought between the gas and its adsorbed state."], "run_times": ["a search for a fragment's poses with the learned potential PET-MAD (90 atoms): 535 s on 16 vCPUs (AMD EPYC).", "a search for a step's saddles with the learned potential PET-MAD (90 atoms): 683 s on 16 vCPUs (AMD EPYC).", "rev-vdW-DF2 search for a saddle and its ends in our DFT code, with the learned potential PET-MAD choosing the steps, 2 runs (90 atoms): 589 to 870 s each on 16 vCPUs (AMD EPYC, Intel Xeon).", "rev-vdW-DF2 relaxation of a slab in our DFT code (80 atoms): 67 s on 16 vCPUs (Intel Xeon).", "rev-vdW-DF2 single point on a slab in our DFT code, with a search for lower electronic states, 3 runs (80 to 90 atoms): 26 to 531 s each on 16 vCPUs (AMD EPYC, Intel Xeon).", "r²SCAN+rVV10 single point on a slab in our DFT code, with a search for lower electronic states, 2 runs (80 to 90 atoms): 250 to 309 s each on 16 vCPUs (Intel Xeon).", "optB88-vdW single point on a slab in our DFT code, with a search for lower electronic states, 2 runs (80 to 90 atoms): 83 to 98 s each on 16 vCPUs (Intel Xeon).", "RPBE single point on a slab in our DFT code, with a search for lower electronic states, 2 runs (80 to 90 atoms): 41 to 48 s each on 16 vCPUs (AMD EPYC, Intel Xeon).", "searches for saddles and their ends with a learned potential, and not DFT (90 atoms): 15 s on one shared H100.", "rev-vdW-DF2 force constants of an adsorbate by finite differences in our DFT code, 2 runs (90 atoms): 651 to 1,164 s each on 16 vCPUs (AMD EPYC, Intel Xeon)."]}